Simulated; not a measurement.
{"formula": "NiF3", "space_group": "R-3", "property": "band gap", "method": {"name": "HSE06, without phonons or spin–orbit coupling", "program": "dft", "known_error": "In our tests on 44 magnetic insulators of 3d metals, HSE06 missed the measured gap, mostly an edge of absorption, by 0.7 eV on average, and was usually too wide."}, "notes": ["The least direct gap is taken within one spin.", "HSE06's band edges were sought on its k-mesh, at points where the ground state's bands lie at or near their edges, and where its own levels pointed to a narrower gap. So a place that symmetry doesn't fix is usually taken from those bands, and is only rough.", "Coordinates of k are in the reciprocal axes of the conventional cell.", "The remaining notes are on the crystal's structure and ground state.", "r²SCAN+U can choose the wrong magnetic order, or give one to a crystal that really has none."], "structure": {"cell": {"a": 4.778, "c": 13.001}, "sites": [["Ni", "3a", 0, 0, 0], ["Ni", "3b", 0, 0, 0.5], ["F", "18f", 0.0212, 0.3687, 0.2462]], "relaxed_in": "r²SCAN+U (U = 2.4 eV on Ni)", "starting_structure": "a calculated one from the Materials Project"}, "values": {"band_gap_eV": 2.45, "gap_type": "between opposite spins", "valence_top_at": "zone-boundary point k = (0.5, 0, 0.5)", "conduction_bottom_at": "near k = (0.38, −0.29, 0.85)", "least_direct_gap_eV": 2.78, "least_direct_gap_at": "zone-boundary point k = (0.5, 0, 0.5)", "sizes_of_the_largest_moments_within_atomic_spheres_μB": {"Ni": 1.73}}, "ground_state": {"method": "r²SCAN+U", "program": "dft", "energy_above_hull_meV_per_atom": 0, "band_gap_eV": 1.41, "magnetic_order": "ferromagnetic"}, "notes_on_the_results": {"notes": ["The valence top is in the minority spin, and the conduction bottom in the other."]}, "run_times": {"this_property": ["HSE06 single point with band energies (8 atoms, 98 k-points, bands at 4 k-points, spin-polarised): 76 s on 16 vCPUs (Intel Xeon)."]}}